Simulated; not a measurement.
{"formula": "Ba4TiSb4", "space_group": "P4_2/nmc", "property": "point defect", "of": {"defect": "Cr on Ti's site"}, "method": {"name": "HSE06 supercell at one k-point, with the atoms held where r²SCAN+rVV10 left them after a search in PBEsol, and corrected for its size", "program": "VASP 6.6.1, with our DFT code for the band gap and the permittivities, and pydefect 0.10.1 for the correction", "known_error": "Twelve levels of V to Ni in five semiconductors, none an oxide or halide, lay 0.2 eV too near the valence band on average and up to 0.75."}, "notes": ["Charges from +2 to −4 were calculated, in a supercell of 54 atoms whose images lie 10.0 Å apart. There, at one mean-value k-point, away from Γ, VASP relaxed 35 defect structures with PBEsol, and then, with r²SCAN+rVV10, the best at each charge that the defect held. A relaxation stops, often at its first step in the second functional, once it is predicted to gain under 4 meV more in the first or 8 meV in the second, and that gain is counted. One that runs out of steps may have up to 50 meV left. The size correction (after Kumagai and Oba) uses a static permittivity of 16.5 to 17.0 by axis.", "Where Cr has a partly filled d or f shell, its levels are less sure, since its structures and spins come from semilocal functionals, and a hybrid too can misplace such a shell.", "Only the nearest neighbours are listed, so longer bonds may be left out.", "The remaining notes are on the crystal's structure and ground state.", "Without spin–orbit coupling, a narrow gap in r²SCAN+rVV10 of a compound of Sb, Te, Hg or Tl can be too wide as well as too narrow.", "With spin–orbit coupling a gap in r²SCAN+rVV10 is usually too narrow, so it needn't be nearer the real one than the gap without."], "caution": "Some of these results are doubtful; see the notes after them.", "structure": {"origin_choice": 2, "cell": {"a": 9.975, "c": 7.267}, "sites": [["Ba", "8g", 0.25, 0.0228, 0.5653], ["Ti", "2a", 0.75, 0.25, 0.75], ["Sb", "8g", 0.25, 0.5249, 0.0484]], "relaxed_in": "r²SCAN+rVV10", "starting_structure": "a calculated one from the Alexandria database"}, "values": {"host_band_gap_eV": 1.09, "stable_charges": [0, -1, -2], "transition_levels": [{"charges": "0/-1", "above_valence_band_eV": 0.51, "below_conduction_band_eV": 0.58}, {"charges": "-1/-2", "above_valence_band_eV": 0.7, "below_conduction_band_eV": 0.39}]}, "ground_state": {"method": "r²SCAN+rVV10", "program": "our DFT code", "energy_above_hull_meV_per_atom": 17, "magnetic_order": "none"}, "notes_on_the_results": {"notes": ["VASP then ran HSE06 on seven of the defect's structures and on the perfect cell, with the atoms held. Those are the states that were stable in r²SCAN or might become so, with any other spin that lay lowest in PBEsol but that neither of the two could hold, and the hybrid hasn't tested any other charge. The valence-band top is the perfect cell's highest level, moved by r²SCAN's step from its k-point to the true top, and the gap of 1.1 eV is HSE06's by our DFT code. These values leave out spin–orbit coupling, which narrows the ground state's gap by 0.15 eV.", "As the Fermi level rises through the gap, the defect's charge goes from 0 to −1, then −2. (0/−1) lies 0.51 eV above the valence-band top and 0.58 eV below the conduction-band bottom. (−1/−2) lies 0.70 eV above the valence-band top and 0.39 eV below the conduction-band bottom. No positive state was found to be stable in the gap (though the crossing (+1/0) lies only 0.10 eV inside the valence band).", "Counting from the valence-band top, the study from r²SCAN+rVV10's energies, in the same gap, has (0/−1) at 0.61 eV; (−1/−2) at 0.81 eV; (−2/−3) at 1.05 eV.", "At a charge of 0, with two unpaired electrons and 77% of the atoms' spin on one Cr, it has 4 Sb at 2.64 Å, where Ti had 4 Sb at 2.68 Å. At a charge of −1, with three unpaired electrons and 85% of the atoms' spin on one Cr, it has 4 Sb at 2.70 Å, where Ti had 4 Sb at 2.68 Å. At a charge of −2, with four unpaired electrons and 89% of the atoms' spin on one Cr, it has 4 Sb at 2.76 Å, where Ti had 4 Sb at 2.68 Å.", "In HSE06 some of the charge is in a band at a charge of +2, so that state is left out.", "These further numbers aren't settled. A state at a charge of −4 isn't counted, since a carrier is held only weakly or loosely, and a distortion that wasn't calculated might trap it. If it is counted, then by HSE06's own states, at +2, +1, 0, −1, −2, −3 and −4, the uncounted state at a charge of −4 misses being stable by 0.05 eV. The energy of so spread an electron depends on the cell. At its one k-point, the perfect crystal's lowest empty level lies 0.23 eV above the conduction-band bottom, and the electron gains up to 0.06 eV by exchange with itself.", "The charge −1 is stable by only 0.09 eV, which is within this method's error, so it may not be stable at all.", "The remaining notes are on the crystal's structure and ground state.", "Another structure of this formula, one built by analogy with a form of Ba₄TiAs₄, in space group P-43n, lies 17 meV per atom below the crystal."]}, "run_times": {"this_property": ["Our DFT code, r²SCAN single point, 2 runs (18 atoms): 16 s (16 k-points) and 27 s (54 k-points) on 4 vCPUs (AMD EPYC).", "Our DFT code, r²SCAN single point with band energies, 3 runs (18 atoms, 54 k-points): from 12 s (bands at 9 k-points) to 19 s (bands at 38 k-points) on 16 vCPUs (AMD EPYC), summing to 43 s.", "Our DFT code, HSE06 single point with band energies (18 atoms, 36 k-points, bands at 5 k-points): 5.9 min on 32 vCPUs (Intel Xeon).", "Our DFT code, r²SCAN single point with band energies (18 atoms, 36 k-points, bands at 4 k-points): 32 s on 4 vCPUs (Intel Xeon).", "Our DFT code, r²SCAN DFPT Γ-point phonons, permittivity and Born charges with their ground state (18 atoms, 54 k-points, further k-points of its own for the field's response): 1.8 min on 16 vCPUs (AMD EPYC).", "pydefect, finite-size charge corrections, 44 runs: 2 to 3 s each on 4 vCPUs, summing to 1.7 min.", "Its runs, timed or not, include those on the perfect crystal, and the semilocal search for the defect's structures."]}}